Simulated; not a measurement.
{"formula": "BaHgBr4", "space_group": "I4_1/a", "property": "effective masses", "method": {"name": "r²SCAN+rVV10 without spin–orbit coupling or phonons, as the bare bands' conductivity masses, averaged over each edge's carriers at 300 K", "program": "The DFT code and BoltzTraP2 26.3.1", "known_error": "We have no test on bands as narrow as its holes', whose masses depend strongly on the functional, and whose real carriers often hop as small polarons, while in our tests the electrons' masses of 12 semiconductors were 8% off HSE06's."}, "notes": ["A carrier's mass is the harmonic mean over directions.", "The distance to the next band is the least at one k-point, among the states within 0.1 eV of the edge.", "Spin–orbit coupling on its heavy atoms can change the masses markedly.", "Spin–orbit coupling splits a degenerate valence top, and can make the holes' density-of-states mass lighter.", "The remaining notes are on the crystal's structure and ground state.", "The gap of a halide in r²SCAN+rVV10 is typically 25 to 35% too narrow, by our tests.", "With spin–orbit coupling a gap in r²SCAN+rVV10 is usually too narrow, so it needn't be nearer the real one than the gap without."], "values": {"electron_mass_mₑ": 0.46, "electron_masses_by_direction_mₑ": {"in the ab plane": 0.41, "along c": 0.59}, "electron_density_of_states_mass_mₑ": 0.44, "effective_density_of_conduction_states_at_300_K_per_cm3": 7.4e+18, "conduction_bottom_at": "Γ", "distance_to_the_next_conduction_band_eV": 0.9, "hole_mass_mₑ": 3.0, "hole_masses_by_direction_mₑ": {"in the ab plane": 2.2, "along c": 10}, "hole_density_of_states_mass_mₑ": 6.8, "effective_density_of_valence_states_at_300_K_per_cm3": 4.4e+20, "valence_top_at": "Γ", "distance_to_the_next_valence_band_eV": 0.0}, "structure": {"origin_choice": 2, "cell": {"a": 7.253, "c": 15.722}, "sites": [["Ba", "4a", 0, 0.25, 0.125], ["Hg", "4b", 0, 0.25, 0.625], ["Br", "16f", 0.1732, 0.0079, 0.2862]], "relaxed_in": "r²SCAN+rVV10", "starting_structure": "a calculated one from the Alexandria database"}, "ground_state": {"method": "r²SCAN+rVV10", "program": "dft", "energy_above_hull_meV_per_atom": 34, "magnetic_order": "none"}, "notes_on_the_results": {"notes": ["Two bands meet at the valence top, to within 5 meV."]}, "run_times": {"this_property": ["r²SCAN+rVV10 single point with band energies, 6 runs (12 atoms, 32 k-points): from 7 s (bands at 24 k-points) to 28 s (bands at 320 k-points) on 16 vCPUs, summing to 89 s.", "r²SCAN+rVV10 single point with band energies (12 atoms, 32 k-points, bands at 1 k-point): 16 s on 4 vCPUs (Intel Xeon).", "BoltzTraP2, band interpolation and Boltzmann transport (12 atoms, 9 bands, 430 irreducible k-points): 12 s on 4 vCPUs (AMD EPYC).", "Together these used 26 vCPU-minutes."]}}